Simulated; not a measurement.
{"formula": "C4H12N6O4S2", "space_group": "C2/c", "property": "relaxed structure and formation energy", "method": {"name": "r²SCAN+rVV10", "program": "dft", "known_error": "On molecular and organic crystals with hydrogen in our tests, none with a Hubbard U, it put 14 formation energies 0.1 eV per atom below their measured enthalpies, and made volumes 5% too small, on average. Its competing phases and elements may have used any of our builds. Put on one zero, their energies agreed within 0.13 meV per atom in nine of ten, but about one magnetic run in fifty ended in another state."}, "notes": ["The hull is built from a list of measured and predicted phases of these elements, in the same method. Most of those were relaxed by a learned potential and then loosely by DFT, which in a few left the potential's cell as it was.", "The formation energy leaves out zero-point energy, which matters with so much hydrogen, and in our tests those of compounds rich in N–H bonds lay 0.06 to 0.19 eV per atom below their measured enthalpies.", "The cohesive energy is relative to free atoms, and not to free molecules.", "An organic compound can lie far above the hull and still keep, since its bonds change only over high barriers.", "The groups are judged by their atoms' distances, and leave out bonds to metals.", "A label such as C1 counts that element's sites, in the structure's order.", "The formation energy is relative to graphite, H₂ molecules, O₂ molecules, N₂ molecules and orthorhombic S₈.", "Our list of phases has no other structure of this formula, so none was compared.", "In a crystal of molecules, the gap in r²SCAN+rVV10 was typically 35 to 45% narrower than by G₀W₀ in our tests."], "values": {"formation_energy_eV_per_atom": -0.429, "energy_above_hull_meV_per_atom": 149, "cohesive_energy_eV_per_atom": 4.19, "band_gap_eV": 2.3, "gap_is_direct": false, "least_direct_gap_eV": 2.43, "density_g_per_cm3": 1.7, "volume_Å3_per_atom": 9.47, "magnetic_order": "none", "covalent_groups_of_non_metals_per_formula_unit": {"C4H4N6S2": 1, "H2O": 4}, "dimensions_of_bonding": 0, "is_polar": false, "nearest_neighbours_Å": {"H–O": 0.98, "H–N": 1.02, "C–N": 1.3, "C–S": 1.74}, "neighbours": {"C1": "1 N at 1.30 Å, 1 C at 1.43 Å (N–C–C 124°) and 1 S at 1.74 Å", "C2": "2 N at 1.33 Å (124° apart) and 1 S at 1.75 Å", "H1": "1 N at 1.03 Å, facing 1 N at 1.91 Å (N–H···N 169°)", "H2": "1 O at 0.99 Å, facing 1 N at 1.82 Å (O–H···N 173°)", "H3": "1 N at 1.02 Å, facing 1 O at 1.88 Å (N–H···O 164°)", "H4": "1 O at 0.99 Å, facing 1 O at 1.70 Å (O–H···O 175°)", "H5 and H6": "1 O at 0.98 to 0.99 Å, facing 1 O at 1.76 to 1.86 Å (O–H···O 159 to 165°)", "O1 and O2": "2 H at 0.98 to 0.99 Å (103 to 109° apart)", "N1 and N2": "1 C at 1.30 to 1.33 Å and 1 N at 1.35 Å (C–N–N 113 to 114°)", "N3": "2 H at 1.02 and 1.03 Å (121° apart) and 1 C at 1.33 Å", "S": "2 C at 1.74 and 1.75 Å (87° apart)"}, "lowest_mixture_of_other_formulas": [{"formula": "NH4CH2O2N", "space_group": "Ibam", "share_of_atoms": 0.337, "formation_energy_eV_per_atom": -0.731, "structure_is_from": "the Materials Project"}, {"formula": "(NH4)2SO4", "space_group": "Pna2_1", "share_of_atoms": 0.306, "formation_energy_eV_per_atom": -0.92, "structure_is_from": "the Materials Project"}, {"formula": "(NH4)2S5", "space_group": "P2_1/c", "share_of_atoms": 0.153, "formation_energy_eV_per_atom": -0.3, "structure_is_from": "the Materials Project"}, {"formula": "C", "share_of_atoms": 0.112}, {"formula": "N2", "space_group": "P4_2/mnm", "share_of_atoms": 0.092, "formation_energy_eV_per_atom": -0.047, "structure_is_from": "the Materials Project"}], "energy_above_that_mixture_meV_per_atom": 149}, "measured": ["Measured at an unlisted temperature: a = 19.977 Å, b = 6.678 Å, c = 9.328 Å and β = 112.51° (Pakawatchai and Saithong, Acta Crystallographica E, 2010; COD 2227481). The relaxed volume is 7.7% smaller. In the measured cell, the relaxed fractional coordinates put every atom but H within 0.07 Å of its measured place, and every H within 0.29 Å. A measured place of H is often rough, above all where it was found with X-rays, which hardly see H and put it too near the atom that it is bonded to.", "Measured: volume 10.26 Å³/atom (293 K, diffraction)."], "structure": {"cell": {"a": 19.593, "b": 6.39, "c": 9.219, "beta": 113.18}, "sites": [["C", "8f", 0.0096, 0.2503, 0.1828], ["C", "8f", 0.0638, 0.2382, 0.9912], ["H", "8f", 0.0774, 0.2354, 0.7869], ["H", "8f", 0.1369, 0.3335, 0.5555], ["H", "8f", 0.1584, 0.1774, 0.9587], ["H", "8f", 0.2114, 0.2139, 0.6062], ["H", "8f", 0.2249, 0.4273, 0.81], ["H", "8f", 0.2247, 0.4913, 0.474], ["O", "8f", 0.1909, 0.3543, 0.6103], ["O", "8f", 0.2436, 0.0256, 0.0826], ["N", "8f", 0.0096, 0.2549, 0.5718], ["N", "8f", 0.0391, 0.2627, 0.4624], ["N", "8f", 0.1056, 0.2343, 0.9074], ["S", "8f", 0.1006, 0.2298, 0.1974]], "relaxed_in": "r²SCAN+rVV10", "before_relaxation": {"source": "a measured one from the Crystallography Open Database", "space_group": "C2/c", "cell": {"a": 19.977, "b": 6.678, "c": 9.328, "beta": 112.51}, "sites": [["C", "8f", 0.0091, 0.2498, 0.1816], ["C", "8f", 0.0609, 0.2386, 0.9908], ["H", "8f", 0.0802, 0.236, 0.806], ["H", "8f", 0.1461, 0.338, 0.566], ["H", "8f", 0.1482, 0.196, 0.951], ["H", "8f", 0.2119, 0.242, 0.609], ["H", "8f", 0.2376, 0.433, 0.827], ["H", "8f", 0.2393, 0.497, 0.477], ["O", "8f", 0.191, 0.3504, 0.6077], ["O", "8f", 0.2412, 0.0305, 0.0814], ["N", "8f", 0.0101, 0.2557, 0.57], ["N", "8f", 0.0391, 0.2631, 0.4582], ["N", "8f", 0.1024, 0.2341, 0.9075], ["S", "8f", 0.0972, 0.2288, 0.1927]]}}, "notes_on_the_results": {"notes": ["DFT reaches this structure both by itself and after a learned potential has taken the relaxation's first steps. No distortion of lower symmetry was looked for, except any that an order of spins or orbitals brings, so the crystal may be unstable against one.", "Its volume ends 8% smaller than in the measured structure from which it began. The calculation leaves out thermal and zero-point expansion.", "The strongest bonds, judged by their lengths, form separate C₄H₄N₆S₂ and H₂O groups, and the shortest contact between those is H–O at 1.70 Å. That joins two of one kind of part, and not parts of different kinds. Between atoms other than H it is O–O at 2.69 Å.", "The relaxed crystal is itself among the listed phases, one from the Materials Project, and the Materials Project or the COD lists a sample in its space group.", "No moments survive from a start with parallel spins.", "The band gap is indirect, from Γ to the zone-boundary point k = (0.5, 0.5, 0). The least direct gap lies at the zone-boundary point k = (1, 0, 0). Here k is in the reciprocal axes of the conventional cell."]}, "run_times": {"relaxation_and_ground_state": ["The learned potential PET-MAD, first guess at the structure, which DFT may not use (56 atoms): 20 s on 4 vCPUs (AMD EPYC).", "r²SCAN+rVV10 single point, 2 runs (56 atoms, 16 k-points, spin-polarised): 6 to 16 s each on 16 vCPUs.", "r²SCAN+rVV10 relaxation, 3 runs (56 atoms): from 9 s (80 k-points, 2 steps) to 17 s (16 k-points, 11 steps) on 16 vCPUs, summing to 41 s.", "r²SCAN+rVV10 single point with band energies, 3 runs (56 atoms, 16 k-points): from 9 s (bands at 19 k-points) to 23 s (bands at 63 k-points) on 16 vCPUs (Intel Xeon), summing to 47 s.", "Together these used 31 vCPU-minutes."]}}